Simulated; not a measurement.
{"formula": "C4H6O6Zn", "space_group": "P2_1/c", "property": "lattice thermal conductivity", "of": {"temperature_K": 300}, "method": {"name": "the phonons' Boltzmann equation with three-phonon, four-phonon and isotope scattering, and wave-like tunnelling between branches, on forces from r²SCAN+rVV10", "program": "The DFT code, phono3py 4.13 and FourPhonon 1.3, with our own scripts for the force constants", "known_error": "In our tests near 300 K, some in PBEsol, crystals that were too anharmonic for this method or had imaginary modes came out at 0.3 to 4 times the measured value."}, "notes": ["An element's sites are numbered in the order in which the structure lists them.", "Wavevectors q are in the reciprocal axes of the conventional cell.", "The remaining notes are on the crystal's structure and ground state.", "The gap in r²SCAN+rVV10 is typically 20 to 30% too narrow, by our tests."], "caution": "Some of these results are doubtful; see the notes after them.", "values": {"conductivity_W_per_m_K": null}, "structure": {"cell": {"a": 3.319, "b": 10.155, "c": 8.812, "beta": 95.94}, "sites": [["Zn", "2a", 0, 0, 0], ["H", "4e", 0.1684, 0.1308, 0.5645], ["H", "4e", 0.4478, 0.2084, 0.9231], ["H", "4e", 0.5248, 0.6773, 0.3923], ["C", "4e", 0.0854, 0.0558, 0.4794], ["C", "4e", 0.1627, 0.0804, 0.3191], ["O", "4e", 0.0524, 0.5084, 0.7234], ["O", "4e", 0.335, 0.1869, 0.288], ["O", "4e", 0.502, 0.1396, 0.0051]], "relaxed_in": "r²SCAN+rVV10", "starting_structure": "a measured one from the Crystallography Open Database"}, "ground_state": {"method": "r²SCAN+rVV10", "program": "dft", "energy_above_hull_meV_per_atom": 121, "magnetic_order": "none"}, "notes_on_the_results": {"notes": ["The conductivity isn't settled, since the calculation gives its phonons a mean width of 15.2% of their frequencies, counting none as over 100%, which is too wide for the method, whose limit is 8%. That width may be the method's error, since the crystal has stiff bonds, with phonons up to 3215 cm⁻¹, and where such bonds swing, as in a molecular ion, this method can overstate four-phonon scattering. Without four-phonon scattering, whose calculated rates are unsure once they are so high, the mean width would be 2.9%. The fitted force constants give no imaginary phonon.", "Much of the heat would pass by tunnelling between modes, which this method overestimates in a crystal of weakly bound layers, chains or molecules. The solution itself came to 2.44 W/(m K), as a mean over directions. That and the figures below may be far off, and count as no values. In our tests, crystals that were too anharmonic mostly came out at 0.4 to 0.9 times their measured conductivities, but CuI at 4 times. The force constants were fitted to the forces in 70 randomly displaced supercells, with Born charges found by perturbation theory with r²SCAN.", "By direction, the solution came to 2.23 W/(m K) along a, 1.59 along b and 3.58 along c, and its principal values are 1.59, 2.05 and 3.67. The lowest lies along b. The lowest isn't settled, since much of it is tunnelling between modes, which this method overestimates across weakly bound layers or chains.", "The heat capacity is 2.19 MJ/(m³ K). In displacements as large as classical thermal motion's, the cubic forces are 15% of the harmonic ones. The strongest bonds set that figure, which says little of a loosely held atom. Over all the modes, most of which carry little heat, the phonons' widths are on average 15.2% of their frequencies, and would be 2.9% without four-phonon scattering. Four-phonon collisions make 25% of the scattering of those that carry the heat.", "Half of the heat is carried by phonons below 58 cm⁻¹, and nine tenths below 149, in a spectrum that reaches 3215 and whose widest gap runs from 1688 to 2897. Half is carried by free paths of over 14 nm, in modes that hold 0.95% of the heat capacity. Half is carried by phonons that are faster than 2.9 km/s, and half by those that live longer than 3.8 ps. These medians follow whichever modes still carry the heat, so more scattering can raise them.", "By frequency, in steps of 50 cm⁻¹ from zero, the shares of the heat are 41, 40, 10, 1, 3 and 2%, with 4% above 300. By branch, counted from the lowest at each wavevector, the first 6 carry 26, 16, 19, 15, 2 and 3%, and the other 96 together 19%.", "These are the 8 modes with the largest shares of the heat on this mesh of 165 wavevectors, each with its number of equivalent wavevectors, its frequency, speed and lifetime, and their joint share: branch 1 at q = (1/11, 0, 0), ×2, 20 cm⁻¹, 3.1 km/s, 35 ps, 5.8%; branch 3 at q = (1/11, 0, 0), ×2, 42 cm⁻¹, 4.4 km/s, 11 ps, 3.7%; branch 4 at q = (0, 0, 1/5), ×2, 72 cm⁻¹, 8.6 km/s, 3.8 ps, 3.5%; branch 3 at q = (0, 1/3, 0), ×2, 37 cm⁻¹, 3.2 km/s, 12 ps, 2.6%; branch 2 at q = (1/11, 1/3, 0), ×4, 41 cm⁻¹, 3.3 km/s, 7.3 ps, 2.5%; branch 1 at q = (0, 0, 1/5), ×2, 19 cm⁻¹, 2.4 km/s, 34 ps, 2.5%; branch 7 at q = (0, 1/3, 1/5), ×4, 84 cm⁻¹, 5.8 km/s, 2.2 ps, 2.5%; branch 2 at q = (0, 0, 1/5), ×2, 25 cm⁻¹, 3.0 km/s, 18 ps, 2.1%. The modes nearest Γ also stand for the longer waves that the mesh misses, so their shares, and those of the lowest frequencies, depend on the mesh. The four-phonon rates are sampled at random, so the lifetime and share of a mode that is scattered mostly that way can be far off.", "It would be 43% higher without four-phonon scattering, the same with one isotope of each element, and the same by relaxation times. Tunnelling between modes gives 25% of it, or 0.62 W/(m K), which is left out of the shares of the heat above. Our own correction for the longest sound waves, which phono3py's mesh samples poorly, gives 13% of the conductivity. In grains of 100 nm, whose walls scatter every phonon, it is 2.10 W/(m K), or 86% as much. That includes 0.62 W/(m K) of tunnelling, which was calculated again with the walls' scattering added to the modes' widths. Of the heat in those grains, tunnelling aside, half is carried below 68 cm⁻¹ and nine tenths below 207, and the lowest three branches carry 56%. Tunnelling isn't calculated again for the mean values without four-phonon scattering and with one isotope of each element, but is held at 0.62 W/(m K).", "By the fitted force constants, the lowest optical mode at Γ is 41 cm⁻¹, moving the atoms mostly along a, with 47% of its kinetic energy on Zn, 37% on O (16% on O3 and 14% on O1) and 14% on C; and the lowest mode of the waves that double the cell, at q = (0, 1/2, 0), is 29 cm⁻¹, moving the atoms mostly along a, with 42% of its kinetic energy on O (15% on O3 and 15% on O1), 35% on Zn and 20% on C (10% on C1 and 10% on C2). Under 40 cm⁻¹ the fit can be off by tens of cm⁻¹, and can hide a weak instability. A mode can be low because its atoms are heavy, so these shares needn't show which atom is held most loosely.", "At 300 K its phonons are strongly damped. Heat then also shifts their frequencies, which is left out, and can change the value by a third or more. The widths and the four-phonon share may be too high, and the conductivity too low, since the crystal has stiff bonds, with phonons up to 3215 cm⁻¹, and where such bonds swing, as in a molecular ion, this method can overstate four-phonon scattering. Hydrogen's zero-point motion is large, and its effect on the force constants is left out. In our test, r²SCAN gave LiH 1.5 times its measured conductivity, and NaH 3 times a pressed pellet's.", "A separate calculation of its harmonic spectrum, by frozen waves, found no imaginary mode at its own wavevectors."]}, "run_times": {"this_property": ["Drawing of randomly displaced supercells: 5 s on 4 vCPUs (AMD EPYC).", "r²SCAN+rVV10 single point, 74 runs: from 8 s (136 atoms, 4 k-points) to 23 s (170 atoms, 2 k-points) on 16 vCPUs, summing to 15 min.", "r²SCAN DFPT permittivity and Born charges with their ground state (34 atoms, 40 k-points, further k-points of its own for the field's response): 18 s on 16 vCPUs (AMD EPYC).", "phono3py and FourPhonon, phonon Boltzmann transport with three-phonon scattering and randomly sampled four-phonon processes, after a fit of force constants to given forces (34 atoms, 165 three-phonon q-points): 19 min on 16 vCPUs (AMD EPYC).", "Together these used 8.9 vCPU-hours."]}}